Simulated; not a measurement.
{"formula": "Li3NiCoMnO6", "space_group": "C2", "property": "magnetic ground state among collinear orders", "method": {"name": "r²SCAN+U (U = 2.4 eV on Ni, 2.3 eV on Co and 1.7 eV on Mn)", "program": "dft", "known_error": "On oxides and halides with a U in our tests, it told rightly whether a magnet has a net moment or is an antiferromagnet in 158 of 184, missed measured ordered moments by 0.3 μB on average, and gave an order to 10 of 11 that really have none. Its competing phases and elements may have used any of our builds. Put on one zero, their energies agreed within 0.13 meV per atom in nine of ten, but about one magnetic run in fifty ended in another state."}, "notes": ["The moments are spins alone, and a site's is that within a sphere whose radius is about 0.4 of its atom's shortest bond.", "A label such as O1 counts that element's sites, in the structure's order.", "In our tests on oxides, the gap in r²SCAN with a U missed measured ones by 0.5 eV on average, and was about as often too wide as too narrow."], "caution": "Some of these results are doubtful; see the notes after them.", "structure": {"cell": {"a": 4.962, "b": 8.574, "c": 5.014, "beta": 109.4}, "sites": [["Li", "2a", 0, 0, 0], ["Li", "2a", 0, 0.3328, 0], ["Li", "2a", 0, 0.6704, 0], ["Ni", "2b", 0, 0.1669, 0.5], ["Co", "2b", 0, 0.8336, 0.5], ["Mn", "2b", 0, 0.5, 0.5], ["O", "4c", 0.2223, 0.6654, 0.7264], ["O", "4c", 0.247, 0.4911, 0.2774], ["O", "4c", 0.2498, 0.3442, 0.7246]], "relaxed_in": "r²SCAN+U (U = 2.4 eV on Ni, 2.3 eV on Co and 1.7 eV on Mn)", "starting_structure": "a calculated one from the Materials Project"}, "values": {"magnetic_order": "antiferromagnetic", "kind_of_order_is_decided_in_this_method": true, "net_moment_μB_per_formula_unit": 0.0, "site_moments_μB": {"Ni": [1.67, -1.67], "Mn": [2.66, -2.66], "O1": [0.06, -0.06], "O2": [0.06, -0.06], "O3": [0.04, -0.04]}, "list_of_orders": [{"order": "the ground state's order (spins opposed in 2/3 of the Mn–Ni pairs at 2.86 Å, all at 5.01 Å and none of the Ni–Ni pairs at 5.02 Å)", "energy_meV_per_magnetic_atom": -7.0}, {"order": "spins opposed in 2/3 of the Mn–Ni pairs at 2.86 Å, half at 5.01 Å and all of the Ni–Ni pairs at 5.02 Å", "energy_meV_per_magnetic_atom": -6.8}, {"order": "spins opposed in 2/3 of the Mn–Ni pairs at 2.86 Å, half at 5.01 Å and none of the Ni–Ni pairs at 5.02 Å", "energy_meV_per_magnetic_atom": -6.8}, {"order": "spins opposed in all of the Mn–Ni pairs at 2.86 Å, none at 5.01 Å and all of the Ni–Ni pairs at 5.02 Å", "energy_meV_per_magnetic_atom": -6.5}, {"order": "Mn opposed to Ni (spins opposed in all of the Mn–Ni pairs at 2.86 Å, all at 5.01 Å and none of the Ni–Ni pairs at 5.02 Å)", "energy_meV_per_magnetic_atom": -6.0}, {"order": "parallel spins", "energy_meV_per_magnetic_atom": 0}]}, "ground_state": {"method": "r²SCAN+U", "program": "dft", "energy_above_hull_meV_per_atom": 12}, "notes_on_the_results": {"notes": ["By their coarse meshes of k-points, the list's energies can be several meV off.", "Spins are opposed in 2/3 of the Mn–Ni pairs at 2.86 Å. The spins form alternating (100) layers, 2.3 Å apart.", "This is the lowest state found from 18 collinear starts. The list's distances and energies, per Ni or Mn atom, are from rougher runs with fewer k-points, on the structure relaxed from parallel spins. With the two compared states relaxed and with the full k-points, this state lies 7.5 meV per Ni or Mn atom below parallel spins. The list leaves out further states, from −6.7 up.", "A run that starts from free atoms' orbitals, with high parallel spins, ends instead in another insulating state. That lies 78 meV per atom above the lowest state that a search of the orbitals finds, with both on a starting guess that a learned potential had relaxed and DFT hadn't."]}}